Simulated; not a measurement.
{"formula": "Fe3Te4", "space_group": "R-3", "property": "magnetic ground state among collinear orders", "method": {"name": "r²SCAN", "program": "dft", "known_error": "On metals of V to Ni other than oxides and halides in our tests, it told rightly whether a magnet has a net moment or is an antiferromagnet in 82 of 96, made strong magnets' net moments 14% too large on average, and gave moments to 13 of 22 that have no magnetic order. Its competing phases and elements may have used any of our builds. Put on one zero, their energies agreed within 0.13 meV per atom in nine of ten, but about one magnetic run in fifty ended in another state."}, "notes": ["The moments are spins alone, and a site's is that within a sphere whose radius is about 0.4 of its atom's shortest bond.", "A label such as Te1 counts that element's sites, in the structure's order.", "The values with spin–orbit coupling rest on a further run, with no atom moved and the spins started along c. All the others leave it out.", "The polarisation is averaged over about 0.1 eV.", "Moments that are too large can reverse the polarisation's sign, as they do in iron.", "In our tests r²SCAN made most magnetic metals' net moments too large, a few by over half. A weak moment can be several times too large, and even a large one may not be real."], "caution": "Some of these results are doubtful; see the notes after them.", "structure": {"cell": {"a": 10.032, "c": 11.253}, "sites": [["Fe", "18f", 0.0079, 0.1465, 0.3955], ["Te", "6c", 0, 0, 0.2019], ["Te", "18f", 0.0155, 0.3687, 0.2494]], "relaxed_in": "r²SCAN", "starting_structure": "a calculated one from the Open Quantum Materials Database"}, "values": {"magnetic_order": "ferromagnetic", "kind_of_order_is_decided_in_this_method": true, "net_moment_μB_per_formula_unit": 7.18, "magnetisation_T": 0.51, "site_moments_μB": {"Fe": 2.68, "Te1": -0.1, "Te2": -0.14}, "spin_polarisation_at_fermi_level_percent": 43, "with_spin_orbit": {"sizes_of_spin_moments_μB": {"Fe": 2.7}, "net_spin_moment_μB_per_formula_unit": 7.33}, "without_it_on_the_same_k_points": {"sizes_of_spin_moments_μB": {"Fe": 2.69}, "net_spin_moment_μB_per_formula_unit": 7.24}, "list_of_orders": [{"order": "parallel spins", "energy_meV_per_magnetic_atom": 0}, {"order": "spins opposed in none of the Fe–Fe pairs at 2.48 Å, all at 2.75 Å, all at 3.77 Å and none at 5.01 Å", "energy_meV_per_magnetic_atom": 30}, {"order": "spins opposed in none of the Fe–Fe pairs at 2.48 Å, none at 2.75 Å, 1/3 at 3.77 Å and 1/3 at 5.01 Å", "energy_meV_per_magnetic_atom": 33}, {"order": "spins opposed in none of the Fe–Fe pairs at 2.48 Å, none at 2.75 Å, all at 3.77 Å and all at 5.01 Å", "energy_meV_per_magnetic_atom": 56}]}, "ground_state": {"method": "r²SCAN", "program": "dft", "energy_above_hull_meV_per_atom": 74}, "notes_on_the_results": {"notes": ["By their coarse meshes of k-points, the list's energies can be several meV off.", "This is the lowest state found from 11 collinear starts. The list's distances and energies, per Fe, are from rougher runs with fewer k-points, on the structure relaxed from parallel spins. With the two compared states relaxed and with the full k-points, the best other state lies 4.8 meV per Fe higher. The list leaves out further states, from +77 up."]}}